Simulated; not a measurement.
{"formula": "BaAl(BO3)F2", "space_group": "P-62c", "property": "point defect", "of": {"defect": "Mg on Al's site"}, "method": {"name": "r²SCAN supercell at one k-point, searched from several starting structures in PBEsol, corrected for its size, and set against HSE06's band edges", "program": "VASP 6.6.1, with our DFT code for the band edges and the permittivity, and pydefect 0.10.1 for the correction", "known_error": "Twenty-four acceptors' levels were 0.26 eV from measured ones on average, and mostly too deep, and localised holes were up to 0.8 eV too deep; formation energies were 0.5 eV off for Schottky and Frenkel pairs, nearly all in halides, and a like calculation of neutral oxygen vacancies was 0.8 eV off."}, "notes": ["Charges from +1 to −1 were calculated, in a supercell of 64 atoms whose images lie 9.8 Å apart. There, at one mean-value k-point, away from Γ, VASP relaxed nine defect structures with PBEsol, and then, with r²SCAN, the best at each charge that the defect held. A relaxation stops, often at its first step in the second functional, once it is predicted to gain under 4 meV more in the first or 8 meV in the second, and that gain is counted. One that runs out of steps may have up to 50 meV left. The size correction (after Kumagai and Oba) uses a static permittivity of 8.7 to 9.3 by axis.", "Each charge's spin was chosen at a k-point that splits degenerate levels, and in PBEsol unless another came close there, so a higher one may be the true one. Only the nearest neighbours are listed, so longer bonds may be left out. HSE06 often makes so wide a gap too narrow, by a few tenths of an eV or, in the widest, by over 2 eV, so levels may lie further from one edge or both than is given, and one just inside the true gap may be missed. The edges' error also passes into the formation energies of charged states, and of those with a shallow or localised carrier.", "The remaining notes are on the crystal's structure and ground state.", "The gap in r²SCAN is typically 20 to 30% too narrow, by our tests."], "caution": "Some of these results are doubtful; see the notes after them.", "structure": {"cell": {"a": 4.887, "c": 9.372}, "sites": [["Ba", "2a", 0, 0, 0], ["Al", "2c", "1/3", "2/3", 0.25], ["B", "2d", "2/3", "1/3", 0.25], ["O", "6h", 0.3829, 0.0555, 0.25], ["F", "4f", "1/3", "2/3", 0.0538]], "relaxed_in": "r²SCAN", "starting_structure": "a calculated one from the Materials Project"}, "values": {"host_band_gap_eV": 8.3, "stable_charges": [1, 0, -1], "transition_levels": [{"charges": "+1/0", "above_valence_band_eV": null, "below_conduction_band_eV": null}, {"charges": "0/-1", "above_valence_band_eV": 2.21, "below_conduction_band_eV": 6.09, "kind": "hole localised at the defect"}], "formation_energy_with_fermi_level_at_valence_band_top_eV": {"+1": null, "0": 1.69, "-1": 3.9}, "formation_energy_with_fermi_level_in_mid_gap_eV": -0.25, "growth_for_these_energies": {"favours_the_defect": "most", "chemical_potentials_from_elements_at_0_K_eV": {"Mg": -5.03, "Al": -6.68}, "in_equilibrium_with": ["O₂ gas at 1000 K and 1 bar", "solid BaF₂ from the Materials Project", "solid Ba₃B₆O₁₁F₂ from the Materials Project", "solid MgAlBO₄ from the Materials Project", "solid Mg₃(BO₃)F₃ from the Materials Project"]}, "unpaired_electrons": {"+1": 2, "0": 1, "-1": 0}, "capture_of_a_carrier": {"charge_before": 0, "captures": "electron", "zero_phonon_line_eV": 6.09, "relaxation_energy_eV": 1.57, "mean_phonon_energy_meV": 84, "huang_rhys_factor": 18.6, "classical_barrier_to_nonradiative_capture_eV": 3.26, "emission_peak_if_radiative_eV": 4.52, "emission_width_at_300_K_eV": 0.89}}, "ground_state": {"method": "r²SCAN", "program": "our DFT code", "energy_above_hull_meV_per_atom": 0, "magnetic_order": "none"}, "notes_on_the_results": {"notes": ["Aligned by the mean electrostatic potential, HSE06's valence-band top lies 0.91 eV below r²SCAN's, and its conduction-band bottom 0.21 eV above r²SCAN's, whose gap is 7.18 eV with the supercell's settings. Unless it is said below, a deep level stays put while those edges move, so its depth changes by that edge's shift.", "At the level (0/−1) the hole is localised on a single O (one with 1 B, 2 Ba and 1 Mg neighbours). Its energy is taken from the orbital that it empties, in the distorted cell with that orbital filled, since r²SCAN would spread it out, and moves with the valence-band top from r²SCAN to HSE06.", "At a charge of −1, it has 3 O at 1.94 Å and 2 F at 1.99 Å, where Al had 3 O at 1.79 Å and 2 F at 1.84 Å. At a charge of +1, with two unpaired electrons and 81% of the atoms' spin on six O, it has 2 F at 1.90 Å and 3 O at 2.00 Å, where Al had 3 O at 1.79 Å and 2 F at 1.84 Å. At a charge of 0 the defect has the localised hole. 64% of its orbital is on one O, with 23% on another O nearby. The first O's bond to B, of 1.35 Å, lengthens by 0.02 Å, its bond to Mg, of 1.94 Å, lengthens by 0.15 Å, and its 2 bonds to Ba, of 2.82 Å, lengthen by between 0.17 and 0.20 Å.", "At a charge of 0 the defect can capture an electron from the conduction-band bottom, which frees 6.09 eV. The atoms then move, by 3.1 amu^½ Å in mass-weighted distance, and give 1.57 eV to phonons, so the emission peaks at 4.52 eV. Of that relaxation, 0.57 eV is the correction for the cell's size, mostly for the ions' polarisation beyond it. The motion and its forces are only those within the cell. By the forces that set off that motion, the phonons' mean energy is 84 meV, and so the Huang–Rhys factor is 19. That makes the band 0.85 eV wide at half its height in the cold, and 0.89 eV at 300 K. The two states' parabolas cross 3.3 eV up, which is the classical barrier to capture without light. Any error in HSE06's gap passes into these energies. Stiff modes rule the phonons' mean energy, so the Huang–Rhys factor is a lower bound. The electron is taken from its band's edge, though by this method it first traps itself in this crystal, by 1.10 eV, which would lower the zero-phonon line by as much. In our tests in GaN, this method's emission peaks were 0.15 to 0.9 eV too low.", "At a charge of +1 the second hole comes out 1.99 eV less deep than the first, but from plain r²SCAN, which tends to spread such carriers. So that charge may well lie lower, and its energy and levels aren't settled. By this method a hole also traps itself in the perfect crystal, by 1.19 eV, so no more than the rest of its depth binds it to the defect.", "These numbers aren't settled, and are only for information. With the Fermi level at the valence-band top, the formation energy came out at 1.47 eV at a charge of +1. Counted from the valence-band top, the runs put the level (+1/0) at 0.22 eV.", "F₂ and O₂ are taken as no richer than at 1000 K and 1 bar, and all else is at 0 K. With the Fermi level less than 4.40 eV below the conduction-band bottom its energy is below zero, so it would form until it had pushed the Fermi level back."]}, "run_times": {"this_property": ["Our DFT code, r²SCAN single point (16 atoms, 75 k-points): 14 s on 4 vCPUs (Intel Xeon).", "Our DFT code, HSE06 single point with band energies (16 atoms, 32 k-points, bands at 2 k-points): 30 s on 16 vCPUs (Intel Xeon).", "Our DFT code, r²SCAN single point with band energies (16 atoms, 108 k-points, bands at 4 k-points): 19 s on 4 vCPUs (Intel Xeon).", "Our DFT code, r²SCAN DFPT Γ-point phonons, permittivity and Born charges with their ground state (16 atoms, 75 k-points, further k-points of its own for the field's response): 27 s on 16 vCPUs (AMD EPYC).", "pydefect, finite-size charge corrections, 14 runs: 1 to 3 s each on 4 vCPUs (AMD EPYC), summing to 27 s.", "Its runs, timed or not, include those on the perfect crystal, and any on an element, but not those behind its hull of competing phases."]}}